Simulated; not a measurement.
{"formula": "Zr2Au2Zn15", "space_group": "R-3m", "property": "relaxed structure and formation energy", "method": {"name": "r²SCAN", "program": "dft", "known_error": "On alloys and other crystals with few anions or none in our tests, it missed measured formation enthalpies by 0.05 eV per atom and volumes by 1.5% on average. Its competing phases and elements may have used any of our builds. Put on one zero, their energies agreed within 0.13 meV per atom in nine of ten, but about one magnetic run in fifty ended in another state."}, "notes": ["A learned potential took the relaxation's first steps, and DFT finished it. No distortion of lower symmetry was looked for, except any that an order of spins or orbitals brings, so the crystal may be unstable against one.", "The values with spin–orbit coupling rest on a further run, with no atom moved. All the others leave it out.", "The hull is built from a list of measured and predicted phases of these elements, in the same method. Most of those were relaxed by a learned potential and then loosely by DFT, which in a few left the potential's cell as it was.", "In our tests the cohesive energies of 22 transition metals missed by 0.4 eV per atom on average, and a compound carries its elements' errors in proportion.", "The states at the Fermi level are averaged over about 0.1 eV.", "A label such as Zn1 counts that element's sites, in the structure's order.", "The formation energy is relative to ω-Zr (lower in r²SCAN than its usual form), fcc Au and hcp Zn.", "Our list of phases has no other structure of this formula, so none was compared."], "structure": {"cell": {"a": 8.785, "c": 12.848}, "sites": [["Zr", "6c", 0, 0, 0.3424], ["Au", "6c", 0, 0, 0.1115], ["Zn", "9d", 0.5, 0, 0.5], ["Zn", "18f", 0.3018, 0, 0], ["Zn", "18h", 0.1596, 0.8404, 0.4853]], "relaxed_in": "r²SCAN", "before_relaxation": {"source": "a calculated one from the Alexandria database", "space_group": "R-3m", "cell": {"a": 8.895, "c": 13.026}, "sites": [["Zr", "6c", 0, 0, 0.3429], ["Au", "6c", 0, 0, 0.1122], ["Zn", "9d", 0.5, 0, 0.5], ["Zn", "18f", 0.302, 0, 0], ["Zn", "18h", 0.1593, 0.8407, 0.4841]]}}, "values": {"formation_energy_eV_per_atom": -0.231, "energy_above_hull_meV_per_atom": 3, "cohesive_energy_eV_per_atom": 2.35, "band_gap_eV": 0.0, "states_at_fermi_level_per_eV_per_atom": 0.25, "unenhanced_sommerfeld_coefficient_mJ_per_K2_per_mol_of_atoms": 0.59, "density_g_per_cm3": 9.03, "volume_Å3_per_atom": 15.06, "magnetic_order": "none", "formation_energy_with_spin_orbit_eV_per_atom": -0.236, "band_gap_with_spin_orbit_eV": 0.0, "states_at_fermi_level_with_spin_orbit_per_eV_per_atom": 0.26, "dimensions_of_bonding": 3, "is_polar": false, "nearest_neighbours_Å": {"Zn–Zn": 2.46, "Au–Zn": 2.63, "Zr–Au": 2.97}, "neighbours": {"Zr": "1 Au at 2.97 Å and 18 Zn at 3.04 to 3.40 Å", "Au": "12 Zn (3 at 2.63, 3 at 2.79 and 6 at 3.01 Å), 1 Au at 2.87 Å and 1 Zr at 2.97 Å", "Zn1": "8 Zn (4 at 2.53 and 4 at 2.60 Å), 2 Au at 2.63 Å and 2 Zr at 3.40 Å [icosahedron]", "Zn2": "8 Zn at 2.53 to 2.70 Å, 2 Au at 3.01 Å and 2 Zr at 3.08 Å", "Zn3": "8 Zn at 2.46 to 2.70 Å, 1 Au at 2.79 Å and 3 Zr (1 at 3.04, 1 at 3.29 and 1 at 3.36 Å) [distorted icosahedron]"}, "lowest_mixture_of_other_formulas": [{"formula": "Zr2AuZn16", "space_group": "R3m", "share_of_atoms": 0.733, "formation_energy_eV_per_atom": -0.216, "structure_is_from": "Alexandria"}, {"formula": "AuZn3", "space_group": "Pm-3n", "share_of_atoms": 0.154, "formation_energy_eV_per_atom": -0.18, "structure_is_from": "the Materials Project"}, {"formula": "ZrAuZn2", "space_group": "Cmcm", "share_of_atoms": 0.112, "formation_energy_eV_per_atom": -0.426, "structure_is_from": "Alexandria"}], "energy_above_that_mixture_meV_per_atom": 3}, "notes_on_the_results": {"notes": ["The relaxed crystal is itself among the listed phases, one from Alexandria.", "No lower state came from starting with parallel or opposed spins.", "Its electrons could fill whole bands, but these overlap the next by at least 0.74 eV."]}, "run_times": {"relaxation_and_ground_state": ["The learned potential PET-MAD, first guess at the structure, which DFT may not use (19 atoms): 10 s on 4 vCPUs (AMD EPYC).", "r²SCAN single point, 3 runs (19 atoms): from 17 s (112 k-points, light settings) to 20 s (32 k-points, spin-polarised) on 4 vCPUs (AMD EPYC), summing to 54 s.", "r²SCAN single point, 9 runs: from 9 s (19 atoms, 112 k-points, spin-polarised, light settings) to 42 s (38 atoms, 64 k-points, spin-polarised, light settings) on 16 vCPUs (AMD EPYC), summing to 3.2 min.", "r²SCAN relaxation (19 atoms, 175 k-points, 5 steps): 12 s on 16 vCPUs (AMD EPYC).", "r²SCAN single point with band energies, 4 runs (19 atoms, 175 k-points): from 16 s (bands at 58 k-points) to 47 s (bands at 320 k-points) on 16 vCPUs (AMD EPYC), summing to 97 s.", "r²SCAN single point with density of states (19 atoms, 80 k-points, 640-point k-mesh for the density of states): 16 s on 16 vCPUs (AMD EPYC).", "r²SCAN+SOC single point with density of states (19 atoms, 80 k-points, 640-point k-mesh for the density of states): 43 s on 16 vCPUs (AMD EPYC).", "Together these used 1.7 vCPU-hours."]}}